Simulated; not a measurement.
{"formula": "C12H16N2O2S", "space_group": "P-1", "property": "electric field gradients and quadrupole couplings", "method": {"name": "r²SCAN+rVV10", "program": "dft", "known_error": "In our tests on 74 crystals, 83 quadrupole couplings of various elements lay typically 10% from the measured ones, and within 25% four times in five, though small ones can be far off."}, "notes": ["The gradients are for atoms at rest. Vzz is the tensor's principal value of largest size. A coupling is the size of eQVzz/h, for the isotope's tabulated quadrupole moment Q (Stone, IAEA, INDC(NDS)-0833, 2021). A site's number counts its element's sites in the structure's order.", "Our tests had no ²H, and no ¹⁴N in a molecule. Where water or a CH₃, NH₃ or NH₄ group turns, a measured coupling is an average, and can be far smaller.", "The remaining notes are on the crystal's structure and ground state.", "In a crystal of molecules, the gap in r²SCAN+rVV10 was typically 35 to 45% narrower than by G₀W₀ in our tests."], "values": {"sites": {"C1": {"Vzz_1e21_V_per_m2": 3.6, "asymmetry": 0.18}, "C2": {"Vzz_1e21_V_per_m2": 3.04, "asymmetry": 0.21}, "C3": {"Vzz_1e21_V_per_m2": 0.81, "asymmetry": 0.49}, "C4": {"Vzz_1e21_V_per_m2": 2.92, "asymmetry": 0.04}, "C5": {"Vzz_1e21_V_per_m2": -2.13, "asymmetry": 0.33}, "C6": {"Vzz_1e21_V_per_m2": 2.75, "asymmetry": 0.08}, "C7": {"Vzz_1e21_V_per_m2": 0.54, "asymmetry": 0.61}, "C8": {"Vzz_1e21_V_per_m2": 3.25, "asymmetry": 0.24}, "C9": {"Vzz_1e21_V_per_m2": 0.97, "asymmetry": 0.62}, "C10": {"Vzz_1e21_V_per_m2": 2.91, "asymmetry": 0.28}, "C11": {"Vzz_1e21_V_per_m2": 0.79, "asymmetry": 0.6}, "C12": {"Vzz_1e21_V_per_m2": 0.8, "asymmetry": 0.79}, "H1": {"Vzz_1e21_V_per_m2": 2.81, "asymmetry": 0.03, "isotope": "2H", "quadrupole_coupling_size_MHz": 0.194, "highest_NQR_line_MHz": 0.147}, "H2": {"Vzz_1e21_V_per_m2": 2.74, "asymmetry": 0.03, "isotope": "2H", "quadrupole_coupling_size_MHz": 0.189, "highest_NQR_line_MHz": 0.143}, "H3": {"Vzz_1e21_V_per_m2": 2.74, "asymmetry": 0.02, "isotope": "2H", "quadrupole_coupling_size_MHz": 0.189, "highest_NQR_line_MHz": 0.143}, "H4": {"Vzz_1e21_V_per_m2": 2.87, "asymmetry": 0.06, "isotope": "2H", "quadrupole_coupling_size_MHz": 0.198, "highest_NQR_line_MHz": 0.152}, "H5": {"Vzz_1e21_V_per_m2": 3.1, "asymmetry": 0.2, "isotope": "2H", "quadrupole_coupling_size_MHz": 0.214, "highest_NQR_line_MHz": 0.171}, "H6": {"Vzz_1e21_V_per_m2": 2.77, "asymmetry": 0.02, "isotope": "2H", "quadrupole_coupling_size_MHz": 0.191, "highest_NQR_line_MHz": 0.145}, "H7": {"Vzz_1e21_V_per_m2": 2.86, "asymmetry": 0.05, "isotope": "2H", "quadrupole_coupling_size_MHz": 0.197, "highest_NQR_line_MHz": 0.151}, "H8": {"Vzz_1e21_V_per_m2": 2.77, "asymmetry": 0.04, "isotope": "2H", "quadrupole_coupling_size_MHz": 0.192, "highest_NQR_line_MHz": 0.146}, "H9": {"Vzz_1e21_V_per_m2": 2.79, "asymmetry": 0.02, "isotope": "2H", "quadrupole_coupling_size_MHz": 0.193, "highest_NQR_line_MHz": 0.145}, "H10": {"Vzz_1e21_V_per_m2": 2.81, "asymmetry": 0.07, "isotope": "2H", "quadrupole_coupling_size_MHz": 0.194, "highest_NQR_line_MHz": 0.149}, "H11": {"Vzz_1e21_V_per_m2": 2.7, "asymmetry": 0.02, "isotope": "2H", "quadrupole_coupling_size_MHz": 0.187, "highest_NQR_line_MHz": 0.141}, "H12": {"Vzz_1e21_V_per_m2": 2.72, "asymmetry": 0.01, "isotope": "2H", "quadrupole_coupling_size_MHz": 0.188, "highest_NQR_line_MHz": 0.142}, "H13": {"Vzz_1e21_V_per_m2": 2.85, "asymmetry": 0.04, "isotope": "2H", "quadrupole_coupling_size_MHz": 0.197, "highest_NQR_line_MHz": 0.15}, "H14": {"Vzz_1e21_V_per_m2": 2.71, "asymmetry": 0.01, "isotope": "2H", "quadrupole_coupling_size_MHz": 0.187, "highest_NQR_line_MHz": 0.141}, "H15": {"Vzz_1e21_V_per_m2": 2.77, "asymmetry": 0.02, "isotope": "2H", "quadrupole_coupling_size_MHz": 0.192, "highest_NQR_line_MHz": 0.145}, "H16": {"Vzz_1e21_V_per_m2": 2.8, "asymmetry": 0.01, "isotope": "2H", "quadrupole_coupling_size_MHz": 0.193, "highest_NQR_line_MHz": 0.146}, "O1": {"Vzz_1e21_V_per_m2": 12.3, "asymmetry": 0.16, "isotope": "17O", "quadrupole_coupling_size_MHz": 7.6, "highest_NQR_line_MHz": 2.27}, "O2": {"Vzz_1e21_V_per_m2": 11.4, "asymmetry": 0.27, "isotope": "17O", "quadrupole_coupling_size_MHz": 7.08, "highest_NQR_line_MHz": 2.09}, "N1": {"Vzz_1e21_V_per_m2": -10.5, "asymmetry": 0.34, "Vzz_axis": "at 71° to the line to its nearest atom, an H", "isotope": "14N", "quadrupole_coupling_size_MHz": 5.2, "highest_NQR_line_MHz": 4.34}, "N2": {"Vzz_1e21_V_per_m2": -9.97, "asymmetry": 0.67, "Vzz_axis": "at 40° to its shortest bond (to C)", "isotope": "14N", "quadrupole_coupling_size_MHz": 4.93, "highest_NQR_line_MHz": 4.52}, "S": {"Vzz_1e21_V_per_m2": 4.05, "asymmetry": 0.43, "isotope": "33S", "quadrupole_coupling_size_MHz": 6.8, "highest_NQR_line_MHz": 3.51}}}, "structure": {"cell": {"a": 8.159, "b": 8.21, "c": 10.274, "alpha": 99.83, "beta": 107.41, "gamma": 109.88}, "sites": [["C", "2i", 0.029, 0.2173, 0.478], ["C", "2i", 0.0581, 0.402, 0.7016], ["C", "2i", 0.1208, 0.1641, 0.3821], ["C", "2i", 0.14, 0.3472, 0.6123], ["C", "2i", 0.138, 0.6734, 0.3443], ["C", "2i", 0.1674, 0.8575, 0.5648], ["C", "2i", 0.2298, 0.9917, 0.9687], ["C", "2i", 0.252, 0.8037, 0.4773], ["C", "2i", 0.2656, 0.1784, 0.9446], ["C", "2i", 0.3438, 0.0351, 0.1257], ["C", "2i", 0.4553, 0.2366, 0.193], ["C", "2i", 0.4556, 0.3088, 0.0655], ["H", "2i", 0.049, 0.0191, 0.3239], ["H", "2i", 0.0803, 0.9055, 0.9383], ["H", "2i", 0.1153, 0.238, 0.3028], ["H", "2i", 0.1448, 0.5022, 0.8059], ["H", "2i", 0.1232, 0.7012, 0.0413], ["H", "2i", 0.1547, 0.2191, 0.955], ["H", "2i", 0.2574, 0.9607, 0.6675], ["H", "2i", 0.2687, 0.1972, 0.443], ["H", "2i", 0.2673, 0.1793, 0.839], ["H", "2i", 0.2923, 0.4036, 0.647], ["H", "2i", 0.2808, 0.9131, 0.9058], ["H", "2i", 0.3813, 0.2912, 0.249], ["H", "2i", 0.4043, 0.8616, 0.5124], ["H", "2i", 0.43, 0.6987, 0.9663], ["H", "2i", 0.4051, 0.7296, 0.7278], ["H", "2i", 0.4733, 0.4497, 0.0894], ["O", "2i", 0.1131, 0.4306, 0.1303], ["O", "2i", 0.4319, 0.6447, 0.3137], ["N", "2i", 0.2505, 0.7414, 0.124], ["N", "2i", 0.3573, 0.9251, 0.1982], ["S", "2i", 0.2413, 0.6096, 0.2293]], "relaxed_in": "r²SCAN+rVV10", "starting_structure": "a measured one from the Crystallography Open Database"}, "ground_state": {"method": "r²SCAN+rVV10", "program": "dft", "energy_above_hull_meV_per_atom": 211, "magnetic_order": "none"}, "notes_on_the_results": {"notes": ["By Löwdin's projections, N1's p orbital along the axis of Vzz holds 1.71 electrons, and the two across it 1.19 each on average; N2's p orbital along the axis of Vzz holds 1.57 electrons, and the two across it 1.11 each on average. These counts move charge from anions to cations, so they compare only between sites with like neighbours, and to about 0.03 electron. In our tests such counts followed large changes of a gradient, but not always those of about 10%.", "The remaining notes are on the crystal's structure and ground state.", "Its volume ends 6% smaller than in the measured structure from which it began. The calculation leaves out thermal and zero-point expansion."]}, "run_times": {"this_property": ["r²SCAN+rVV10 single point with electric field gradients (66 atoms, 75 k-points): 37 s on 16 vCPUs (AMD EPYC).", "r²SCAN+rVV10 single point (66 atoms, 75 k-points): 42 s on 16 vCPUs (AMD EPYC).", "Together these used 21 vCPU-minutes."]}}